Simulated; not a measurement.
{"formula": "La6Bi5Se", "space_group": "C2/m", "property": "relaxed structure and formation energy", "method": {"name": "r²SCAN+rVV10", "program": "our DFT code"}, "notes": ["A learned potential took the relaxation's first steps, and DFT finished it. No distortion of lower symmetry was looked for, except any that an order of spins or orbitals brings, so the crystal may be unstable against one.", "The values with spin–orbit coupling rest on a further run, with no atom moved. All the others leave it out. In our tests on six compounds, our DFT code and VASP differed by 0.01 eV per atom on average in the coupling's effect on the formation energy.", "The hull is built from a list of measured and predicted phases of these elements, in the same method. Most of those were relaxed by a learned potential and then loosely by DFT, which in a few left the potential's cell as it was.", "Without spin–orbit coupling, which lowers free atoms of Tl, Pb, Bi and Po, the cohesive energy is too high.", "The states at the Fermi level are averaged over about 0.1 eV.", "A label such as La1 counts that element's sites, in the structure's order.", "The formation energy is relative to double hcp La, rhombohedral Bi and trigonal Se.", "Our list of phases has no other structure of this formula, so none was compared."], "structure": {"cell": {"a": 8.015, "b": 13.862, "c": 8.012, "beta": 109.46}, "sites": [["La", "4i", 0.2562, 0, 0.7485], ["La", "8j", 0.245, 0.3368, 0.7457], ["Bi", "2a", 0, 0, 0], ["Bi", "4g", 0, 0.3305, 0], ["Bi", "4h", 0, 0.1662, 0.5], ["Se", "2d", 0, 0.5, 0.5]], "relaxed_in": "r²SCAN+rVV10", "before_relaxation": {"source": "a calculated one from the Alexandria database", "space_group": "C2/m", "cell": {"a": 8.049, "b": 13.928, "c": 8.048, "beta": 109.48}, "sites": [["La", "4i", 0.2571, 0, 0.7485], ["La", "8j", 0.2442, 0.3373, 0.7449], ["Bi", "2a", 0, 0, 0], ["Bi", "4g", 0, 0.33, 0], ["Bi", "4h", 0, 0.1661, 0.5], ["Se", "2d", 0, 0.5, 0.5]]}}, "values": {"formation_energy_eV_per_atom": -1.461, "energy_above_hull_meV_per_atom": 5, "cohesive_energy_eV_per_atom": 4.86, "band_gap_eV": 0.0, "states_at_fermi_level_per_eV_per_atom": 0.24, "unenhanced_sommerfeld_coefficient_mJ_per_K2_per_mol_of_atoms": 0.57, "density_g_per_cm3": 7.74, "volume_Å3_per_atom": 34.97, "magnetic_order": "none", "formation_energy_with_spin_orbit_eV_per_atom": -1.45, "band_gap_with_spin_orbit_eV": 0.0, "states_at_fermi_level_with_spin_orbit_per_eV_per_atom": 0.25, "dimensions_of_bonding": 3, "is_polar": false, "nearest_neighbours_Å": {"La–Se": 3.21, "La–Bi": 3.27}, "neighbours": {"La1": "1 Se at 3.22 Å and 5 Bi (4 at 3.28 and 1 at 3.32 Å)", "La2": "1 Se at 3.21 Å and 5 Bi (2 at 3.27, 2 at 3.28 and 1 at 3.31 Å)", "Bi1": "6 La (4 at 3.27 and 2 at 3.32 Å) [octahedron]", "Bi2": "6 La (2 at 3.27, 2 at 3.28 and 2 at 3.31 Å) [octahedron]", "Bi3": "6 La at 3.28 Å [octahedron]", "Se": "6 La (4 at 3.21 and 2 at 3.22 Å) [SeLa₆ octahedron]"}, "lowest_mixture_of_other_formulas": [{"formula": "LaBi", "space_group": "Fm-3m", "share_of_atoms": 0.833, "formation_energy_eV_per_atom": -1.305, "structure_is_from": "the Materials Project"}, {"formula": "LaSe", "space_group": "Fm-3m", "share_of_atoms": 0.167, "formation_energy_eV_per_atom": -2.274, "structure_is_from": "the Materials Project"}], "energy_above_that_mixture_meV_per_atom": 5}, "notes_on_the_results": {"notes": ["The relaxed crystal is itself among the listed phases, one from Alexandria.", "No lower state came from starting with parallel spins."], "on_the_method": {"known_error": "On compounds with a large volume per atom in our tests, it missed measured formation enthalpies by 0.06 eV per atom and volumes by 1.7% on average. Its competing phases and elements may have used any of our builds. Put on one zero, their energies agreed within 0.13 meV per atom in nine of ten, but about one magnetic run in fifty ended in another state."}}, "run_times": {"relaxation_and_ground_state": ["The learned potential PET-MAD, first guess at the structure, which DFT may not use (12 atoms): 15 s on 4 vCPUs (AMD EPYC).", "Our DFT code, r²SCAN+rVV10 single point (12 atoms, 3×3×3 k-mesh, spin-polarised): 24 s on 4 vCPUs (AMD EPYC).", "Our DFT code, r²SCAN+rVV10 single point, 4 runs (12 atoms): from 9 s (84 k-points, light settings) to 19 s (6×6×6 k-mesh) on 16 vCPUs (AMD EPYC), summing to 56 s.", "Our DFT code, r²SCAN+rVV10 relaxation (12 atoms, 96 k-points, 5 steps): 19 s on 16 vCPUs (AMD EPYC).", "Our DFT code, r²SCAN+rVV10 single point with band energies (12 atoms, 96 k-points, bands at 150 k-points): 34 s on 16 vCPUs (AMD EPYC).", "Our DFT code, r²SCAN+rVV10 single point with density of states (12 atoms, 60 k-points, 480-point k-mesh for the density of states): 22 s on 16 vCPUs (AMD EPYC).", "Our DFT code, r²SCAN+rVV10+SOC single point with density of states (12 atoms, 60 k-points, 480-point k-mesh for the density of states): 99 s on 16 vCPUs (AMD EPYC).", "Together these used 64 vCPU-minutes."]}}